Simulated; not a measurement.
{"formula": "KCo(HCO2)3", "space_group": "P6_322", "property": "lattice thermal conductivity", "of": {"temperature_K": 600}, "method": {"name": "the phonons' Boltzmann equation by relaxation times, with three-phonon and isotope scattering but none by spins, and wave-like tunnelling between branches, on forces from r²SCAN+U", "program": "The DFT code and phono3py 4.13, with our own scripts for the force constants", "known_error": "In our tests near 300 K, some in PBEsol, crystals that were too anharmonic for this method or had imaginary modes came out at 0.3 to 4 times the measured value."}, "notes": ["The forces are those of the antiferromagnetic state that was calculated, at 0 K. Heat that the spins carry is left out, and so is their scattering of phonons. That scattering would lower the lattice's part, above all where the spins are disordered. In our test at 300 K, MnF₂, MnO and MnTe, and NiO and Fe₂O₃ with a U, came out at 0.7 to 1.4 times their measured conductivities, but Cr₂O₃ at 3.4 times.", "Hydrogen's zero-point motion is large, and its effect on the force constants is left out.", "The remaining notes are on the crystal's structure and ground state.", "In our tests on oxides, the gap in r²SCAN with a U missed measured ones by 0.5 eV on average, and was about as often too wide as too narrow.", "r²SCAN+U can choose the wrong magnetic order, or give one to a crystal that really has none."], "caution": "Some of these results are doubtful; see the notes after them.", "structure": {"cell": {"a": 7.049, "c": 8.442}, "sites": [["K", "2b", 0, 0, 0.25], ["Co", "2c", "1/3", "2/3", 0.25], ["H", "6g", 0.5946, 0, 0], ["C", "6g", 0.4389, 0, 0], ["O", "12i", 0.0993, 0.4049, 0.1105]], "relaxed_in": "r²SCAN+U (U = 2.3 eV on Co)", "starting_structure": "a measured one from the Crystallography Open Database"}, "values": {"conductivity_W_per_m_K": null}, "ground_state": {"method": "r²SCAN+U", "program": "dft", "energy_above_hull_meV_per_atom": 120, "magnetic_order": "antiferromagnetic"}, "notes_on_the_results": {"notes": ["The conductivity isn't settled, since the fitted force constants give imaginary phonons, among them one of 26i cm⁻¹ at M (in the Brillouin zone of P6_322), with 39% of its kinetic energy on C, 27% on O, 16% on H and 16% on K, so the crystal may be unstable at 0 K in this method, though the error from the fit or the k-points can be as large in a soft mode.", "With the imaginary modes simply left out, phono3py gives 1.3 W/(m K) at 600 K, as a mean over directions, with principal values from 1.1 to 1.5. That is by relaxation times and tunnelling, and without four-phonon scattering. It may be far off, and counts as no value. In our test in DFT, five real crystals with modes of up to 110i cm⁻¹ came out at 0.3 to 1.9 times their measured conductivities.", "Its harmonic spectrum, by frozen waves, leaves it unsettled whether any mode is imaginary. The lowest came out at 8i cm⁻¹ at M.", "The remaining notes are on the crystal's structure and ground state.", "The lowest calculated mixture of competing phases rests on the fitted energy of Co, with which that metal's compounds are usually off by 0.1 eV for each of its atoms, and seldom by over 0.3. Alloys and other metal-rich compounds of Co are left out in r²SCAN+U, and one of them might lower the mixture."]}, "run_times": {"this_property": ["Drawing of randomly displaced supercells: 2 s on 4 vCPUs (AMD EPYC).", "r²SCAN+U single point, 54 runs (spin-polarised): from 15 s (84 atoms, 2 k-points) to 7.2 min (140 atoms, 6 k-points) on 16 vCPUs, summing to 74 min.", "PBEsol+U single point, 2 runs (28 atoms, 48 k-points, spin-polarised): 19 to 22 s each on 4 vCPUs (AMD EPYC).", "PBEsol+U single point (28 atoms, 135 k-points, spin-polarised): 19 s on 16 vCPUs (AMD EPYC).", "PBEsol+U search for the lowest filling of the orbitals (28 atoms, 2×2×2 k-mesh, spin-polarised, light settings): 30 s on 4 vCPUs (AMD EPYC).", "PBEsol+U relaxation (28 atoms, 48 k-points, spin-polarised, 6 steps): 17 s on 16 vCPUs (AMD EPYC).", "PBEsol+U single point with band energies, 3 runs (28 atoms, 135 k-points, spin-polarised): from 17 s (bands at 6 k-points) to 33 s (bands at 40 k-points) on 16 vCPUs (AMD EPYC), summing to 79 s.", "PBEsol+U DFPT permittivity and Born charges with their ground state (28 atoms, 48 k-points, spin-polarised): 3.4 min on 16 vCPUs (AMD EPYC).", "phono3py, harmonic phonons, after a fit of force constants to given forces (28 atoms, 245 q-points): 57 s on 16 vCPUs (AMD EPYC).", "phono3py, phonon Boltzmann transport by relaxation times with three-phonon scattering, after a fit of force constants to given forces (28 atoms, 245 q-points): 2.2 min on 16 vCPUs (AMD EPYC).", "Together these used 22 vCPU-hours."]}}